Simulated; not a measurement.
{"formula": "Y2ZnRhO6", "space_group": "P2_1/c", "property": "dielectric response", "method": {"name": "PBEsol+U (U = 3.5 eV on Rh) perturbation theory, at 0 K, in its magnetic order", "program": "dft", "known_error": "In our tests of PBEsol on magnetic insulators, nearly all with a U, the electronic permittivity was typically 17% above the measured one (17 crystals, whose mean errors ran from 5 to 40%), and the static one typically 15% off, mostly too high, and at worst by about 43% (19, many measured at room temperature), but no tested crystal had a moment on a 4d or 5d metal."}, "notes": ["The indices and the reflectance, at normal incidence, hold well below the gap and above the vibrations, and the polarisability is by Clausius and Mossotti's relation. A single permittivity is a mean over directions, and the single index and the reflectance follow from the mean electronic permittivity. The principal indices are listed lowest first, and the birefringence is their spread.", "Tensors have x along a and y in the plane of a and b, and a Born tensor is that of the atom at its site's listed position, with a row for each direction of the field. An element's sites are numbered in the structure's order.", "The listed frequencies are harmonic, at Γ and transverse, with each degenerate set given once. Stability away from Γ wasn't calculated.", "The remaining notes are on the crystal's structure and ground state.", "r²SCAN can choose the wrong magnetic order, or give one to a crystal that really has none."], "caution": "Some of these results are doubtful; see the notes after them.", "structure": {"cell": {"a": 5.297, "b": 5.68, "c": 9.204, "beta": 124.44}, "sites": [["Y", "4e", 0.2215, 0.0775, 0.747], ["Zn", "2a", 0, 0, 0], ["Rh", "2d", 0.5, 0, 0.5], ["O", "4e", 0.1266, 0.1917, 0.44], ["O", "4e", 0.2603, 0.7022, 0.4373], ["O", "4e", 0.3765, 0.0428, 0.2546]], "relaxed_in": "r²SCAN", "starting_structure": "a guess, made by putting other elements into another crystal's structure, and relaxing or resizing it with learned potentials"}, "values": {"static_permittivity": 23.1, "electronic_permittivity": 8.79, "ionic_permittivity": 14.3, "refractive_index": 2.96, "principal_refractive_indices": [2.73, 3.049, 3.101], "birefringence": 0.371, "reflectance_below_the_gap": 0.246, "electronic_polarisability_Å3_per_formula_unit": 19.4, "static_permittivity_tensor": [[20.4, 0, -1.2], [0, 23.1, 0], [-1.2, 0, 25.7]], "electronic_permittivity_tensor": [[7.45, 0, -0.03], [0, 9.62, 0], [-0.03, 0, 9.3]], "born_charges_e": [{"site": "Y", "mean": 3.99, "tensor": [[3.97, -0.16, 0.29], [0.7, 4.25, 0.22], [-0.17, 0.41, 3.74]]}, {"site": "Zn", "mean": 2.88, "tensor": [[2.7, 0.07, -0.4], [-0.49, 3.01, 0.05], [0.47, 0.01, 2.92]]}, {"site": "Rh", "mean": 3.88, "tensor": [[3.11, 1.59, -0.28], [1.09, 3.95, 0.3], [-0.5, 0.38, 4.57]]}, {"site": "O1", "mean": -2.27, "tensor": [[-2.57, 0.33, -0.2], [0.35, -2.23, 0.17], [-0.33, -0.06, -2.02]]}, {"site": "O2", "mean": -2.56, "tensor": [[-2.07, -0.98, -0.24], [-0.68, -3.42, -0.37], [-0.18, -0.65, -2.17]]}, {"site": "O3", "mean": -2.54, "tensor": [[-2.24, 0.15, 0.48], [0.27, -2.08, 0.04], [0.7, 0.18, -3.29]]}], "infrared_active_frequencies_cm-1": [73, 121, 135, 140, 143, 163, 164, 183, 197, 209, 212, 217, 230, 245, 255, 260, 298, 314, 320, 355, 368, 399, 415, 453, 457, 471, 503, 537, 538, 558, 561, 563, 593], "permittivity_that_each_adds": [0.06, 0.15, 0.14, 1.1, 0.07, 0.01, 0.88, 1.13, 0.0, 1.46, 1.98, 1.17, 0.26, 0.78, 0.32, 0.05, 0.05, 0.0, 0.12, 0.99, 0.19, 0.07, 0.67, 0.0, 0.9, 0.22, 0.02, 0.05, 0.55, 0.35, 0.45, 0.04, 0.05], "other_optical_frequencies_cm-1": [126, 136, 137, 152, 171, 211, 257, 262, 266, 290, 315, 326, 390, 403, 423, 438, 439, 484, 519, 535, 539, 597, 607, 631], "highest_polar_longitudinal_frequency_cm-1": 636}, "ground_state": {"method": "r²SCAN", "program": "dft", "energy_above_hull_meV_per_atom": 39, "magnetic_order": "antiferromagnetic"}, "notes_on_the_results": {"notes": ["In r²SCAN the gap is under 0.3 eV, so the crystal was relaxed again in PBEsol+U, with a U of 3.5 eV on Rh. These results are for that crystal, and the structure that is given is the one from which it began. The new cell is 1.2% smaller, and its gap on the k-mesh is 0.59 eV.", "The k-mesh may be coarse for the vibrations. It wasn't refined further, since a small error in their forces would change the static permittivity by under 4%.", "The least direct gap is only 0.59 eV in PBEsol+U, whose gaps are usually too narrow, so the electronic permittivity and the figures that grow with it may be too large. In our tests r²SCAN's ε∞ was 7% above measurement in GaAs, but 29% in Cu₂O, whose band edge has d states.", "Of the 14.3 that the ions add to the mean permittivity, 1.98 comes from the vibration at 212 cm⁻¹ (kinetic energy 37% Zn, 25% Rh, 21% O and 17% Y), 1.46 from that at 209 cm⁻¹ (58% Zn, 27% Rh and 12% O) and 1.17 from that at 217 cm⁻¹ (40% Rh, 28% O, 18% Zn and 14% Y). The lowest vibration that adds 0.1 or more is at 121 cm⁻¹ (55% Zn and 38% Y), and adds 0.15. The polar vibrations' mean frequency, weighted by what each adds and taken over inverse squares, is 219 cm⁻¹.", "The lowest optical vibration's kinetic energy is 52% Y, 23% O and 19% Rh, and the highest one's 100% O.", "With so narrow a gap the electronic permittivity can be far off.", "The structure's symmetry forbids piezoelectricity.", "A separate calculation in HSE06, on the structure that is given, gave a mean electronic permittivity of 5.55. HSE06 was usually the nearer to measurement in our tests on magnets, so this record's electronic permittivity and indices may be too high by more than its known error says. But with so narrow a gap HSE06's can be far off too.", "The remaining notes are on the crystal's structure and ground state.", "Without a U, the gap in r²SCAN of a compound with moments on an open d shell can be several times too narrow.", "The ground state leaves out spin–orbit coupling, which is strong on Rh, and can change or remove the moments, and with them the order and any gap."]}, "run_times": {"this_property": ["PBEsol+U single point, 4 runs (40 atoms, spin-polarised): from 9 s (24 k-points) to 54 s (96 k-points) on 16 vCPUs, summing to 2.7 min.", "PBEsol+U search for the lowest filling of the orbitals (40 atoms, 9 k-points, spin-polarised, light settings): 5.0 min on 4 vCPUs (Intel Xeon).", "PBEsol+U relaxation (40 atoms, 48 k-points, spin-polarised, 6 steps): 55 s on 16 vCPUs (Intel Xeon).", "PBEsol+U single point with band energies, 3 runs (40 atoms, 96 k-points, spin-polarised): from 39 s (bands at 15 k-points) to 2.5 min (bands at 41 k-points) on 16 vCPUs (Intel Xeon), summing to 4.9 min.", "PBEsol+U DFPT Γ-point phonons, permittivity and Born charges with their ground state (40 atoms, 96 k-points, further k-points of its own for the field's response, spin-polarised): 38 min on 16 vCPUs (Intel Xeon).", "Together these used 13 vCPU-hours."]}}